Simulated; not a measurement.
{"formula": "Tl2AsCl5", "space_group": "I4mm", "property": "refractive index and optical absorption", "method": {"name": "r²SCAN+rVV10 by independent particles, moved to HSE06's gap, without excitons, local fields, phonons or spin–orbit coupling", "program": "dft", "known_error": "In our tests on 54 crystals with direct gaps over 1.2 eV, it missed the refractive index measured below the gap by 3% on average, while Abbe numbers were about a quarter too high, and absorption near the edge was often only half the measured."}, "notes": ["If p, d or f levels of Tl form a band edge, spin–orbit coupling mixes them, which can brighten a weak or forbidden transition, though not one that parity forbids.", "The onsets share the error of HSE06's gap. In our tests on ten halides of Tl or Pb, HSE06 without spin–orbit coupling missed the measured gap by 0.3 eV on average, either way.", "In our tests on five halides of Tl or Pb, HSE06's gap with the coupling was 0.4 to 1.0 eV narrower than the measured one.", "Coordinates of k are in the reciprocal axes of the conventional cell.", "The remaining notes are on the crystal's structure and ground state.", "Without spin–orbit coupling, the gap in r²SCAN+rVV10 of a halide of Tl or Pb is typically about 10% too narrow."], "caution": "Some of these results are doubtful; see the notes after them.", "values": {"refractive_index_at_long_wavelengths": 2.1, "electronic_permittivity": 4.4, "refractive_index_at_589_nm": 2.18, "refractive_index_at_589_nm_by_polarisation": {"across c": 2.24, "along c": 2.06}, "birefringence_at_long_wavelengths": 0.144, "birefringence_at_589_nm": 0.175, "abbe_number": 19, "onset_of_direct_absorption_at_1_per_μm_eV": 4.1, "onset_above_band_gap_eV": 0.15, "onset_of_direct_absorption_at_10_per_μm_eV": 4.23, "direct_absorption_at_589_nm_per_μm": 0, "efficiency_of_an_ideal_solar_cell_0.5_μm_thick_by_direct_absorption_percent": 0.0}, "structure": {"cell": {"a": 7.293, "c": 8.517}, "sites": [["Tl", "4b", 0, 0.5, 0], ["As", "2a", 0, 0, 0.2463], ["Cl", "2a", 0, 0, 0.5021], ["Cl", "8c", 0.2419, 0.2419, 0.2476]], "relaxed_in": "r²SCAN+rVV10", "starting_structure": "a calculated one from the Alexandria database"}, "ground_state": {"method": "r²SCAN+rVV10", "program": "dft", "energy_above_hull_meV_per_atom": 25, "magnetic_order": "none"}, "notes_on_the_results": {"notes": ["Every transition is moved up by 0.60 eV, which makes the least direct gap 4.10 eV, as in HSE06. The band gap in HSE06 is 3.95 eV, and without phonons nothing is absorbed between the two.", "The transition across r²SCAN+rVV10's least direct gap, at the zone-boundary point k = (0.5, 0, 0.5), is weak: its Kane energy 2|p|²/m is 0.81 eV, as a mean over polarisations (1.2 across c and 0.06 along c). The first transition at that point whose mean Kane energy is 1 eV or more lies 0.51 eV higher.", "The polarisations' onsets lie close together: their spread, from where one reaches 1 per μm to where all do, is 0.06 eV.", "Up to 11 eV, the mean ε₂, smoothed by 0.1 eV, has peaks of 7.0 at 5.2 eV and 9.0 at 6.4 eV.", "Spin–orbit coupling, which is left out, narrows the least direct gap by 0.35 eV, and may move the onsets by as much."]}, "run_times": {"this_property": ["HSE06 single point with band energies (8 atoms, 3×3×3 k-mesh, bands at 4 k-points): 19 s on 16 vCPUs (Intel Xeon).", "r²SCAN+rVV10 single point with independent-particle optics (8 atoms, 72 k-points, 36-point k-mesh for the optics, 79 bands, k·p interpolation between the k-points): 16 s on 4 vCPUs (AMD EPYC).", "r²SCAN+rVV10 single point with independent-particle optics (8 atoms, 72 k-points, 1 k-point for the optics, 21 empty bands): 13 s on 4 vCPUs (AMD EPYC).", "Together these used 7.0 vCPU-minutes."]}}